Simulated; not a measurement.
{"title": "First ligand exchange, on hydroxylated α-Al₂O₃(0001), with 15.3 bridging OH per nm²: GaMe₃ binds at O–H and loses Me as CH₄", "sort": "first ligand exchange", "process": "Steps of this sort occur in a precursor's half-cycle of atomic layer deposition. These molecules and this surface are one of many combinations that were calculated for comparison, and need not be a working process.", "equation": "O–H* + GaMe₃ → O–GaMe₂* + CH₄", "notation": "A star marks what is bound to the surface. Me is methyl.", "surface": "hydroxylated α-Al₂O₃(0001), with 15.3 bridging OH per nm²", "molecules": ["GaMe₃, trimethylgallium (TMGa)", "CH₄, methane"], "series": [{"series": "on several surfaces: GaMe₃ binds at X–H and loses Me as CH₄", "what_changes": "the surface", "here": "hydroxylated α-Al₂O₃(0001), with 15.3 bridging OH per nm²"}, {"series": "on hydroxylated α-Al₂O₃(0001), with 15.3 bridging OH per nm²: MMe₃ binds at O–H and loses Me as CH₄", "what_changes": "the central atom M", "here": "Ga"}, {"series": "on hydroxylated α-Al₂O₃(0001), with 15.3 bridging OH per nm²: GaL₃ binds at O–H and loses L as HL", "what_changes": "the ligand L", "here": "Me"}, {"series": "on hydroxylated α-Al₂O₃(0001), with 15.3 bridging OH per nm²: GaMe₃ loses one Me after another, the first as it arrives from the gas", "what_changes": "the number of ligands already lost", "here": 0}], "method": {"slab": "The slab was cut from the bulk crystal, with 4 Al–O₃–Al layers, of which the lowest is held. Each outer Al was replaced by three H. Its back is bare and relaxed. The cell has r²SCAN+rVV10's own lattice constants. For this record DFT relaxed all but the 35 held atoms of the slab's 154 (Al₄₉H₂₁O₈₄), in a periodic cell of 12.58 by 12.58 Å at 120° (1.37 nm²) that is 22.5 Å high.", "dft": "Plane-wave PAW DFT in our DFT code, with a cutoff of 540 eV (around which the plane waves fade out), the Γ point alone, Gaussian smearing of 0.01 eV and a dipole correction. Each gas is one molecule in a box, at the same cutoff. Structures were converged on r²SCAN+rVV10's own forces, to 0.03 eV/Å unless a doubt says otherwise, by our optimiser, in which a learned potential only chooses the next point. Each energy is then a single point with a search for lower electronic states, magnetic ones included. The values in HSE06-D3(BJ), rev-vdW-DF2, RPBE and ωB97M-V are such single points on r²SCAN+rVV10's structures, and not those methods' own minima or saddles. RPBE has no dispersion term, so can put a state that dispersion binds, as it does a large adsorbed molecule, far too high.", "search": "Paths were searched with the potential PET-MAD (PET-MAD-S 1.6, learned from r²SCAN without spin), with D3(BJ) added. From 28 choices of reacting atoms it relaxed 200 poses with the bonds half made, tried to climb from 32 of them to saddles, and drove the bonds from 20 other starts, and found 52 paths, repeats included. The choices were of these sorts: at an OH bonded to two Al, with that group's own hydrogen; at an OH bonded to two Al, with the proton of a neighbour, an OH bonded to two Al; at an OH bonded to two Al, with that group's own hydrogen, from a start that also touches an OH bonded to two Al. A second learned potential made 172 further searches for saddles and relaxed 200 poses of the adsorbed gas. 8 of the lowest paths were then tried in DFT. The record gives one that runs downhill from the gas if there is one, and otherwise the lowest, preferring those without side reactions. Each saddle has a negative curvature in DFT, and was followed down on both sides. A lower path, or another reaction altogether, may exist. Any barrier between the gas and the path's start wasn't searched for in DFT.", "zero_point_terms": "They are harmonic, from the vibrations of 15 atoms at and around the reacting bonds, with all the others held. Each is for r²SCAN+rVV10's own states, and needn't suit a method whose value is between others. None is given for a value whose free molecule isn't wholly among those atoms.", "warnings": "The optimiser's points go through the program's interface for dynamics, which can warn of a trajectory's energy whenever the search jumps to an unrelated structure. A real change of electronic state at a given structure shows against its single point, and is then listed as a doubt."}, "known_errors": ["This sort of step missed our check against measurements. Against 4 measured apparent activation energies, of silanes with silica's OH and of water with Al–CH₃, with zero-point terms added, r²SCAN+rVV10 was off by 0.27 eV on average (31% of their mean size), and too low in 2. On the same structures the error was 0.26 eV (30%) in HSE06-D3(BJ), 0.28 eV (33%) in rev-vdW-DF2, 0.48 eV (56%) in RPBE. Of 5 differences over 0.3 eV between those cases, r²SCAN+rVV10 had the right sign in 3, and was off by 0.45 eV (55%) on average. One reference was measured in supercritical CO₂, and one is our slope through two measured rates. No barrier of a metal precursor, or on a nitride, was checked. As a rough test of energies, one molecule's ligand exchanges in r²SCAN+rVV10 released this share of a whole cycle's measured heat, which includes the film's condensation: 72% for Al₂O₃.", "In 97 random steps of this kind, searched with one potential, a second search with twice the tries found a path more than 0.1 eV lower, or one with no barrier, in 16, where barriers averaged 0.9 eV. Three slower ones hadn't ended, and neither search can find a mechanism that wasn't among its routes.", "On our structures, mostly of non-metals, VASP's single points repeated 133 of r²SCAN+rVV10's barriers to 0.008 eV on average (1% of their mean size), and 159 reaction energies to 0.012 eV (1%). A finer k-mesh moved such values by under 0.01 eV on average (under 1%), and by 0.17 eV at most.", "Energies are electronic ones, extrapolated to no smearing, with no zero-point, thermal or entropy terms and no spin–orbit coupling. They hold for this slab and coverage, and the slab's size wasn't varied for this case."], "reacting_bonds": {"site_and_mechanism": "at an OH bonded to two Al, with the proton of a neighbour, an OH bonded to two Al", "bonds_to_form": ["H144–C160", "Ga155–O128"], "bonds_to_break": ["O124–H144", "Ga155–C160"], "pairs_that_the_search_drew_together": ["H151–O124"], "bonds_free_to_break_or_stay": ["O128–H151"]}, "outcome": "One saddle was found on the path.", "values": [{"quantity": "barrier", "definition": "The energy of the saddle less that of the path's start.", "eV": {"r²SCAN+rVV10": 1.13, "HSE06-D3(BJ)": 1.18, "rev-vdW-DF2": 1.08, "RPBE": 1.21, "ωB97M-V": 1.29}, "agreement": "The slab's 4 methods with dispersion span 0.21 eV, or 19% of r²SCAN+rVV10's value.", "zero_point_term_to_add_eV": {"r²SCAN+rVV10": -0.13}}, {"quantity": "saddle's energy from the gas", "definition": "The energy of the saddle less that of the reactants apart. It's negative where the saddle lies below the gas's level.", "eV": {"r²SCAN+rVV10": -0.08, "HSE06-D3(BJ)": -0.06, "rev-vdW-DF2": 0.09, "RPBE": 1.32, "ωB97M-V": 0.1}, "agreement": "The slab's 4 methods with dispersion disagree on the sign, and span 0.18 eV. RPBE, without dispersion, has the opposite sign to r²SCAN+rVV10."}, {"quantity": "reverse barrier", "definition": "The energy of the saddle less that of the path's end.", "eV": {"r²SCAN+rVV10": 1.26, "HSE06-D3(BJ)": 1.33, "rev-vdW-DF2": 1.25, "RPBE": 1.54, "ωB97M-V": 1.4}, "agreement": "The slab's 4 methods with dispersion span 0.15 eV, or 12% of r²SCAN+rVV10's value.", "zero_point_term_to_add_eV": {"r²SCAN+rVV10": -0.1}}, {"quantity": "largest rise", "definition": "Each method's own largest rise from one state to a later one, between the reactants and the products, among the states that it calculated. In r²SCAN+rVV10 it's from the path's start to the saddle.", "eV": {"r²SCAN+rVV10": 1.13, "HSE06-D3(BJ)": 1.18, "rev-vdW-DF2": 1.08, "RPBE": 1.32, "ωB97M-V": 1.29}, "agreement": "The slab's 4 methods with dispersion span 0.21 eV, or 19% of r²SCAN+rVV10's value.", "zero_point_term_to_add_eV": {"r²SCAN+rVV10": -0.13}}, {"quantity": "adsorption energy", "definition": "The energy of the path's start less that of the reactants apart. It's negative where the gas binds, before it reacts. Only places near the reacting sites were searched.", "eV": {"r²SCAN+rVV10": -1.2, "HSE06-D3(BJ)": -1.24, "rev-vdW-DF2": -0.98, "RPBE": 0.11, "ωB97M-V": -1.2}, "agreement": "The slab's 4 methods with dispersion agree on the sign, and span 0.26 eV, or 22% of r²SCAN+rVV10's value. RPBE, without dispersion, has the opposite sign to r²SCAN+rVV10."}, {"quantity": "reaction energy", "definition": "The energy of the products apart less that of the reactants apart. It's negative where the step releases energy. The surface after was relaxed from this path's end, and may not be in its lowest form.", "eV": {"r²SCAN+rVV10": -1.14, "HSE06-D3(BJ)": -1.17, "rev-vdW-DF2": -0.98, "RPBE": -0.32, "ωB97M-V": -1.1}, "agreement": "The slab's 4 methods with dispersion agree on the sign, and span 0.19 eV, or 17% of r²SCAN+rVV10's value. RPBE, without dispersion, has the same sign as r²SCAN+rVV10."}, {"quantity": "reaction energy to the lowest product found", "definition": "The same equation's energy, to the lowest product of a separate search over sites and conformers, which a learned potential proposed and DFT relaxed. No path to that product was calculated. This case's series take this value. Its route or site, before it relaxed: with the Ga set on three O of the face's, in a search over the places beside its anchor. In it O121 is bonded to Al107, Ga155 and Al100; Ga155 is bonded to O121, C156, C164 and O128.", "eV": {"r²SCAN+rVV10": -1.56, "HSE06-D3(BJ)": -1.59, "rev-vdW-DF2": -1.38, "RPBE": -0.62, "ωB97M-V": -1.54}, "agreement": "The slab's 4 methods with dispersion agree on the sign, and span 0.21 eV, or 13% of r²SCAN+rVV10's value. RPBE, without dispersion, has the same sign as r²SCAN+rVV10."}, {"quantity": "reaction energy before anything leaves", "definition": "The energy of the path's end less that of the reactants apart.", "eV": {"r²SCAN+rVV10": -1.34, "HSE06-D3(BJ)": -1.39, "rev-vdW-DF2": -1.16, "RPBE": -0.22, "ωB97M-V": -1.3}, "agreement": "The slab's 4 methods with dispersion agree on the sign, and span 0.23 eV, or 17% of r²SCAN+rVV10's value. RPBE, without dispersion, has the same sign as r²SCAN+rVV10."}, {"quantity": "desorption energy of what leaves", "definition": "The energy of the products apart less that of the path's end. It includes the surface's relaxation afterwards, and no barrier to it was searched for.", "eV": {"r²SCAN+rVV10": 0.2, "HSE06-D3(BJ)": 0.22, "rev-vdW-DF2": 0.17, "RPBE": -0.1, "ωB97M-V": 0.21}, "agreement": "The slab's 4 methods with dispersion agree on the sign, and span 0.05 eV, or 25% of r²SCAN+rVV10's value. RPBE, without dispersion, has the opposite sign to r²SCAN+rVV10.", "zero_point_term_to_add_eV": {"r²SCAN+rVV10": -0.04}}], "rate_constants": {"about": "log₁₀ of rates in s⁻¹ over one saddle at one site, by harmonic transition-state theory. Each takes its method's energies, and r²SCAN+rVV10's quantum vibrations of the atoms that the zero-point terms cover, with those under 50 cm⁻¹ raised to that. The spread is that of the methods with dispersion. It isn't the whole error, since tunnelling, other paths, anharmonic motion and the other atoms' entropy are left out. None is given where a barrier is too low for the theory, or from a molecule that the method binds by under 3kT. They haven't been checked against measurements, and aren't rates of growth or etching.", "tables": [{"of": "From the path's start over the saddle. The molecule can desorb instead, so this doesn't rank gases by how readily they react.", "rates": [{"celsius": 100, "log10_per_second": {"r²SCAN+rVV10": -0.7, "HSE06-D3(BJ)": -1.4, "rev-vdW-DF2": 0.0, "RPBE": null, "ωB97M-V": -2.9}, "spread_in_decades": 2.9}, {"celsius": 200, "log10_per_second": {"r²SCAN+rVV10": 2.2, "HSE06-D3(BJ)": 1.6, "rev-vdW-DF2": 2.7, "RPBE": null, "ωB97M-V": 0.4}, "spread_in_decades": 2.3}, {"celsius": 300, "log10_per_second": {"r²SCAN+rVV10": 4.1, "HSE06-D3(BJ)": 3.6, "rev-vdW-DF2": 4.5, "RPBE": null, "ωB97M-V": 2.6}, "spread_in_decades": 1.9}, {"celsius": 400, "log10_per_second": {"r²SCAN+rVV10": 5.4, "HSE06-D3(BJ)": 5.0, "rev-vdW-DF2": 5.7, "RPBE": null, "ωB97M-V": 4.2}, "spread_in_decades": 1.5}]}, {"of": "Backwards from the path's end over the saddle. The molecule can desorb instead, so this doesn't rank gases by how readily they react.", "rates": [{"celsius": 100, "log10_per_second": {"r²SCAN+rVV10": -4.4, "HSE06-D3(BJ)": -5.3, "rev-vdW-DF2": -4.3, "RPBE": null, "ωB97M-V": -6.2}, "spread_in_decades": 1.9}, {"celsius": 200, "log10_per_second": {"r²SCAN+rVV10": -1.2, "HSE06-D3(BJ)": -1.9, "rev-vdW-DF2": -1.1, "RPBE": null, "ωB97M-V": -2.6}, "spread_in_decades": 1.5}, {"celsius": 300, "log10_per_second": {"r²SCAN+rVV10": 0.9, "HSE06-D3(BJ)": 0.4, "rev-vdW-DF2": null, "RPBE": null, "ωB97M-V": -0.3}}, {"celsius": 400, "log10_per_second": {"r²SCAN+rVV10": null, "HSE06-D3(BJ)": 1.9, "rev-vdW-DF2": null, "RPBE": null, "ωB97M-V": null}}]}]}, "states": {"about": "All of these are r²SCAN+rVV10's, unless a key names another method. An atom's number is its place in the cell, and a bonded neighbour is any atom within about 1.3 times the sum of the covalent radii, which at a saddle can be a mere contact. Energies count from the surface before the step, with any arriving gas far away. An imaginary wavenumber is from DFT's curvature along a direction that the optimiser's model gave, so its size is a lower limit. Stiff vibrations are the harmonic ones above 1300 cm⁻¹, of the atoms around the reacting bonds alone. A slab's gap and edges are those of the whole thin slab at its k-points, surface states and underside included, so they aren't the material's own. Where a molecule has no bound empty level, its LUMO is a state of its box. The dipole is the whole cell's, and is positive where its positive end is on top.", "in_order": [{"state": "the surface before the step", "is": "a minimum", "lengths_Å": {"O124–H144": 0.96, "H151–O124": 2.08, "O128–H151": 0.97}, "stiff_vibrations_per_cm": [3615, 3895], "bonded_neighbours_Å": {"O124": "H144 0.96, Al110 1.82, Al103 1.93", "O128": "H151 0.97, Al109 1.82, Al100 1.93", "H144": "O124 0.96", "H151": "O128 0.97"}, "bader_charges_e": {"O124": -1.44, "O128": -1.5, "H144": 0.57, "H151": 0.62}, "gap_eV": {"r²SCAN+rVV10": 5.0, "HSE06-D3(BJ)": 5.69}, "band_edges_from_the_vacuum_eV": {"r²SCAN+rVV10": {"highest_filled": -5.57, "lowest_empty": -0.57}, "HSE06-D3(BJ)": {"highest_filled": -6.32, "lowest_empty": -0.63}}, "dipole_e_Å": 0.84}, {"state": "the arriving gas", "is": "a molecule of GaC₃H₉", "lengths_Å": {"Ga155–C160": 1.96}, "stiff_vibrations_per_cm": [1449, 1453, 3023, 3088, 3116], "bonded_neighbours_Å": {"Ga155": "C156 1.96, C164 1.96, C160 1.96", "C160": "H162 1.09, H163 1.09, H161 1.09, Ga155 1.96"}, "bader_charges_e": {"Ga155": 1.31, "C160": -0.41}, "homo_lumo_gap_eV": {"r²SCAN+rVV10": 5.44, "HSE06-D3(BJ)": 6.18}}, {"state": "the path's start", "is": "a minimum", "energy_eV": -1.2, "lengths_Å": {"H144–C160": 2.33, "Ga155–O128": 2.11, "O124–H144": 0.96, "Ga155–C160": 1.99, "H151–O124": 2.06, "O128–H151": 0.98}, "stiff_vibrations_per_cm": [1469, 1484, 2993, 3067, 3075, 3436, 3874], "bonded_neighbours_Å": {"O124": "H144 0.96, Al110 1.81, Al103 1.91", "O128": "H151 0.98, Al109 1.88, Al100 2.09, Ga155 2.11", "H144": "O124 0.96", "H151": "O128 0.98", "Ga155": "C160 1.99, C164 1.99, C156 2.00, O128 2.11", "C160": "H161 1.09, H163 1.09, H162 1.09, Ga155 1.99"}, "bader_charges_e": {"O124": -1.46, "O128": -1.46, "H144": 0.59, "H151": 0.64, "Ga155": 1.41, "C160": -0.41, "sum over the atoms from the gas": -0.05}, "gap_eV": {"r²SCAN+rVV10": 5.21, "HSE06-D3(BJ)": 5.77}, "dipole_e_Å": 0.45}, {"state": "the saddle", "is": "a saddle", "energy_eV": -0.08, "lengths_Å": {"H144–C160": 1.41, "Ga155–O128": 1.87, "O124–H144": 1.2, "Ga155–C160": 2.23, "H151–O124": 0.99, "O128–H151": 1.98}, "angles_deg": {"O124–H144–C160": 169, "Ga155–C160–H144": 75, "C160–Ga155–O128": 115, "H151–O128–Ga155": 92}, "imaginary_wavenumber_per_cm": 882, "stiff_vibrations_per_cm": [1472, 1503, 1720, 2996, 3073, 3080, 3392], "bonded_neighbours_Å": {"O124": "H151 0.99, H144 1.20, Al110 1.89, Al103 2.04", "O128": "Al109 1.80, Al100 1.91, Ga155 1.87", "H144": "O124 1.20", "H151": "O124 0.99", "Ga155": "O128 1.87, C164 1.99, C156 2.01, C160 2.23", "C160": "H162 1.09, H163 1.10, H161 1.10, Ga155 2.23"}, "bader_charges_e": {"O124": -1.41, "O128": -1.55, "H144": 0.51, "H151": 0.64, "Ga155": 1.5, "C160": -0.49}, "gap_eV": {"r²SCAN+rVV10": 5.01, "HSE06-D3(BJ)": 5.65}, "dipole_e_Å": 0.55}, {"state": "the path's end", "is": "a minimum", "energy_eV": -1.34, "lengths_Å": {"H144–C160": 1.09, "Ga155–O128": 1.87, "O124–H144": 2.38, "Ga155–C160": 3.85, "H151–O124": 0.97, "O128–H151": 2.21}, "bonded_neighbours_Å": {"O124": "H151 0.97, Al110 1.81, Al103 1.90", "O128": "Al109 1.81, Al100 1.90, Ga155 1.87", "H144": "C160 1.09", "H151": "O124 0.97", "Ga155": "O128 1.87, O113 2.05, C164 1.99, C156 1.99", "C160": "H161 1.09, H162 1.09, H144 1.09, H163 1.09"}, "bader_charges_e": {"O124": -1.5, "O128": -1.55, "H144": 0.05, "H151": 0.63, "Ga155": 1.56, "C160": -0.02}, "gap_eV": {"r²SCAN+rVV10": 5.05, "HSE06-D3(BJ)": 5.68}, "dipole_e_Å": 0.47, "other_bonds_since_the_reactants": "O113–Ga155 formed, and Al99–O113 parted"}, {"state": "the surface after the step", "is": "a minimum", "lengths_Å": {"Ga155–O128": 1.87, "H151–O124": 0.97, "O128–H151": 2.21}, "stiff_vibrations_per_cm": [3635], "bonded_neighbours_Å": {"O124": "H151 0.97, Al110 1.81, Al103 1.90", "O128": "Al109 1.80, Al100 1.91, Ga155 1.87", "H151": "O124 0.97", "Ga155": "O128 1.87, O113 2.05, C164 1.99, C156 1.99"}, "bader_charges_e": {"O124": -1.5, "O128": -1.55, "H151": 0.63, "Ga155": 1.56}, "gap_eV": {"r²SCAN+rVV10": 5.05, "HSE06-D3(BJ)": 5.7}, "band_edges_from_the_vacuum_eV": {"r²SCAN+rVV10": {"highest_filled": -5.85, "lowest_empty": -0.8}, "HSE06-D3(BJ)": {"highest_filled": -6.55, "lowest_empty": -0.86}}, "dipole_e_Å": 0.5, "other_bonds_since_the_reactants": "O113–Ga155 formed, and Al99–O113 parted"}, {"state": "the leaving gas", "is": "a molecule of CH₄", "lengths_Å": {"H144–C160": 1.09}, "bonded_neighbours_Å": {"H144": "C160 1.09", "C160": "H161 1.09, H163 1.09, H162 1.09, H144 1.09"}, "bader_charges_e": {"H144": -0.01, "C160": 0.02}, "homo_lumo_gap_eV": {"r²SCAN+rVV10": 9.74, "HSE06-D3(BJ)": 10.18}}]}, "structures": {"about": "Positions in Å of the reacting groups and the atoms that hold them, with the vacuum along +z. The slab is periodic in its plane, so two bonded atoms may be printed a cell apart. The minima and saddles are r²SCAN+rVV10's.", "the path's start": "Al100 1.77 5.19 11.37; Al103 5.39 8.30 11.39; Al109 3.59 3.11 11.71; Al110 2.68 7.80 11.72; O113 2.46 2.01 12.62; O124 4.23 7.31 12.53; O128 3.24 4.63 12.75; H144 4.39 7.46 13.46; H151 3.99 5.27 12.64; Ga155 3.17 4.53 14.86; C156 1.29 4.19 15.43; H157 1.36 4.15 16.52; H158 0.88 3.23 15.11; H159 0.55 4.97 15.22; C160 3.83 6.32 15.41; H161 4.86 6.49 15.10; H162 3.84 6.32 16.51; H163 3.22 7.17 15.11; C164 4.38 3.07 15.46; H165 5.45 3.27 15.30; H166 4.26 3.04 16.55; H167 4.17 2.06 15.10", "the saddle": "Al100 1.79 5.17 11.44; Al103 5.42 8.31 11.36; Al109 3.57 3.17 11.76; Al110 2.65 7.80 11.69; O113 2.45 2.00 12.63; O124 4.20 7.20 12.57; O128 3.17 4.68 12.66; H144 4.13 6.94 13.74; H151 4.32 6.26 12.32; Ga155 3.29 4.92 14.51; C156 1.52 5.09 15.43; H157 1.74 5.36 16.47; H158 1.01 4.12 15.47; H159 0.78 5.83 15.08; C160 4.18 6.87 15.15; H161 5.24 7.15 15.09; H162 4.09 6.34 16.10; H163 3.58 7.77 15.27; C164 4.46 3.62 15.44; H165 5.54 3.72 15.24; H166 4.34 3.77 16.52; H167 4.19 2.58 15.24", "the path's end": "Al100 1.80 5.17 11.45; Al103 5.39 8.30 11.42; Al109 3.61 3.18 11.74; Al110 2.70 7.78 11.74; O113 2.62 2.15 13.04; O124 4.24 7.37 12.60; O128 3.13 4.63 12.70; H144 3.58 7.32 14.89; H151 4.42 6.42 12.68; Ga155 2.81 3.74 14.32; C156 1.18 4.05 15.40; H157 1.46 4.00 16.46; H158 0.44 3.26 15.22; H159 0.68 5.02 15.27; C160 3.01 7.28 15.82; H161 3.47 7.93 16.56; H162 2.99 6.26 16.21; H163 1.99 7.62 15.64; C164 4.42 3.39 15.42; H165 5.24 4.08 15.19; H166 4.18 3.53 16.47; H167 4.80 2.36 15.33"}, "run_times": ["search for the step's paths with the learned potential PET-MAD and D3(BJ) (167 atoms): 5,804 s on 16 vCPUs (AMD EPYC).", "first guesses at the step's saddles with the learned potential PET-MAD and D3(BJ) (167 atoms): 654 s on 16 vCPUs (AMD EPYC).", "searches for saddles and their ends with a learned potential, and not DFT, 3 runs (167 atoms): 34 to 245 s each on one shared H100.", "turning groups about their bonds, with no energies: 2 s on 4 vCPUs (AMD EPYC).", "relaxations with a learned potential, and not DFT, 2 runs (162 to 167 atoms): 46 to 49 s each on one shared H100.", "checks of the proposed structures with the learned potential PET-MAD and D3(BJ), 2 runs (167 atoms): 43 to 512 s each on 8 vCPUs (AMD EPYC, Intel Xeon).", "r²SCAN+rVV10 relaxation in our DFT code, with the learned potential PET-MAD choosing the steps, 12 runs (154 to 167 atoms): 35 to 95 s each on 16 vCPUs (AMD EPYC, Intel Xeon).", "r²SCAN+rVV10 single point in our DFT code, with a search for lower electronic states, 15 runs (154 to 167 atoms): 44 to 156 s each on 16 vCPUs (AMD EPYC, Intel Xeon).", "r²SCAN+rVV10 relaxation of a molecule in our DFT code, with the learned potential PET-MAD choosing the steps, 3 runs (5 to 13 atoms): 15 to 44 s each on 8 vCPUs (AMD EPYC, Intel Xeon).", "r²SCAN+rVV10 single point of a molecule in our DFT code, with a search for lower electronic states, 3 runs (5 to 13 atoms): 17 to 37 s each on 8 vCPUs (AMD EPYC, Intel Xeon).", "r²SCAN+rVV10 search for saddles and their ends in our DFT code, with the learned potential PET-MAD choosing the steps (167 atoms): 978 s on 16 vCPUs (AMD EPYC).", "search for the lowest product with the learned potential PET-MAD and D3(BJ) (167 atoms): 536 s on 16 vCPUs (AMD EPYC).", "relaxations with the learned potential PET-MAD and D3(BJ) (162 atoms): 259 s on 16 vCPUs (AMD EPYC).", "rev-vdW-DF2 single point in our DFT code, with a search for lower electronic states, 2 runs (154 to 162 atoms): 28 to 54 s each on 16 vCPUs (AMD EPYC, Intel Xeon).", "RPBE single point in our DFT code, with a search for lower electronic states, 2 runs (154 to 162 atoms): 21 to 45 s each on 16 vCPUs (AMD EPYC, Intel Xeon).", "HSE06-D3(BJ) single point in our DFT code, with a search for lower electronic states (162 atoms): 15 s on one H100.", "ωB97M-V single point in our DFT code, with a search for lower electronic states (162 atoms): 32 s on one H100.", "rev-vdW-DF2 single point of a molecule in our DFT code, with a search for lower electronic states, 2 runs (5 to 13 atoms): 11 to 20 s each on 8 vCPUs (AMD EPYC).", "RPBE single point of a molecule in our DFT code, with a search for lower electronic states, 2 runs (5 to 13 atoms): 7 to 11 s each on 8 vCPUs (AMD EPYC).", "HSE06-D3(BJ) single point of a molecule in our DFT code, with a search for lower electronic states, 2 runs (5 to 13 atoms): 12 to 38 s each on 8 vCPUs (AMD EPYC).", "ωB97M-V single point of a molecule in our DFT code, with a search for lower electronic states, 2 runs (5 to 13 atoms): 30 to 98 s each on 8 vCPUs (AMD EPYC).", "HSE06-D3(BJ) single point in our DFT code, with a search for lower electronic states (154 atoms): 16 s on one H200.", "ωB97M-V single point in our DFT code, with a search for lower electronic states (154 atoms): 19 s on one H200.", "rev-vdW-DF2 single points on 4 structures in our DFT code, with a search for lower electronic states (167 atoms): 200 s on 16 vCPUs (AMD EPYC).", "RPBE single points on 4 structures in our DFT code, with a search for lower electronic states (167 atoms): 153 s on 16 vCPUs (AMD EPYC).", "HSE06-D3(BJ) single points on 4 structures in our DFT code, with a search for lower electronic states (167 atoms): 63 s on one H200.", "ωB97M-V single points on 4 structures in our DFT code, with a search for lower electronic states (167 atoms): 84 s on one H200.", "r²SCAN+rVV10 force constants by finite differences in our DFT code, 5 runs (154 to 167 atoms): 270 to 747 s each on 16 vCPUs (AMD EPYC).", "r²SCAN+rVV10 force constants by finite differences in our DFT code, 2 runs (5 to 13 atoms): 54 to 201 s each on 8 vCPUs (AMD EPYC)."]}